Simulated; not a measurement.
{"formula": "PtSc4Se2S", "space_group": "P2/m", "property": "orbital make-up of the electronic states", "method": {"name": "r²SCAN, with Löwdin's projections of the states", "program": "our DFT code", "known_error": "In our tests on 61 crystals, our DFT code and VASP agreed within 0.05 eV on a centre and 1 point on a share nine times in ten, but another choice of orbitals often changes a share by 10 to 60% of itself, and typically moves a centre by 0.1 eV, or by 0.3 for an early metal's d and 0.7 for a metal's p."}, "notes": ["Our DFT code projects the states on free atoms' orbitals, made orthogonal by Löwdin's method, and our own script averages over energy, so counts and shares are approximate.", "A shell's centre is the mean energy of the middle 80% of its filled states, over all its element's atoms, and its marks are the means around their 10% and 90% points. Its count includes its share of the bonds, so a formally empty shell has one too.", "Energies are from the Fermi level, and states are counted down to −12 eV, or −17 for Sc 3d, Se 4p and S 3p. A shell may have gaps between its marks, so its centre is a mean and needn't be a level. Weight in a distant band can pull a mark far out, and the centre too.", "Densities of states are of both spins, and are converged to about 5%, except beside narrow peaks and in dips. Those at the Fermi level are averaged over about 0.1 eV, so beside a steep edge they take in its tail.", "The rest of the states lies in shells that aren't named, such as most elements' outer s, or in no orbital, as between the atoms. Most metals' empty p shells aren't projected on, so their neighbours' counts and shares take in part of that weight.", "The d shell of Sc is wide enough to take in part of the neighbours' states, so its weight in the filled states and at the Fermi level can be too high.", "These states are calculated without spin–orbit coupling, which would split Pt 5d and Se 4p."], "structure": {"cell": {"a": 6.697, "b": 3.768, "c": 6.711, "beta": 109.24}, "sites": [["Pt", "1a", 0, 0, 0], ["Sc", "2m", 0.233, 0, 0.7454], ["Sc", "2n", 0.2301, 0.5, 0.2392], ["Se", "1e", 0.5, 0.5, 0], ["Se", "1g", 0.5, 0, 0.5], ["S", "1f", 0, 0.5, 0.5]], "relaxed_in": "r²SCAN", "starting_structure": "a calculated one from the Alexandria database"}, "values": {"filled_shells": {"Pt 5d": {"electrons_per_atom": 8.9, "centre_eV": -3.91, "lower_mark_eV": -4.8, "upper_mark_eV": -3.1}, "Sc 3d": {"electrons_per_atom": 1.9, "centre_eV": -2.94, "lower_mark_eV": -7.5, "upper_mark_eV": -0.2}, "Se 4p": {"electrons_per_atom": 4.8, "centre_eV": -4.63, "lower_mark_eV": -6.2, "upper_mark_eV": -3.3}, "S 3p": {"electrons_per_atom": 4.8, "centre_eV": -5.24, "lower_mark_eV": -6.4, "upper_mark_eV": -3.8}}, "states_at_the_fermi_level_per_eV_per_atom": 0.56, "mean_states_per_eV_per_atom_in_ranges_from_the_fermi_level": {"−1.5 to 0 eV": 0.33, "−0.3 to 0 eV": 0.6, "0 to 0.3 eV": 0.63, "0 to 1.5 eV": 0.66}, "shares_at_the_fermi_level_percent": {"Sc 3d": 78, "Se 4p": 4, "Pt 5d": 2, "S 3p": 1, "the rest": 15}, "states_at_the_fermi_level_per_eV_per_atom_of_its_element": {"Pt 5d": 0.11, "Sc 3d": 0.87, "Se 4p": 0.08, "S 3p": 0.042}}, "ground_state": {"method": "r²SCAN", "program": "our DFT code", "energy_above_hull_meV_per_atom": 74, "magnetic_order": "none"}, "notes_on_the_results": {"notes": ["Within 1.5 eV of the Fermi level the density of states, per eV and atom and averaged over about 0.1 eV, is highest (1.27) at the upper end of that range. Unaveraged, it is under 0.002, as in a gap or a very light band, from about −2.68 to −1.33 eV."]}, "run_times": {"this_property": ["Our DFT code, r²SCAN single point with density of states (8 atoms, 360 k-points, 2,057-point k-mesh for the density of states): 26 s on 16 vCPUs (AMD EPYC)."]}}